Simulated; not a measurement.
{"formula": "BaZnP2O7", "space_group": "P-1", "property": "lattice thermal conductivity", "of": {"temperature_K": 600}, "method": {"name": "the phonons' Boltzmann equation with three-phonon, four-phonon and isotope scattering, and wave-like tunnelling between branches, on forces from r²SCAN", "program": "The DFT code, phono3py 4.13 and FourPhonon 1.3, with our own scripts for the force constants", "known_error": "In our test of r²SCAN near 300 K on 7 crystals with such strongly damped phonons, it was typically a factor of 1.4 from the measured value, and mostly too low."}, "notes": ["The conductivity is a mean over directions, for the perfect lattice as it is at 0 K, whether or not that survives to this temperature.", "The force constants were fitted to the forces in 142 randomly displaced supercells, with Born charges found by perturbation theory with r²SCAN.", "The strongest bonds set the cubic forces' share, which says little of a loosely held atom.", "The carriers' medians are weighted by the heat that each mode carries, and that of the free path needn't be the product of the other two. These medians follow whichever modes still carry the heat, so more scattering can raise them.", "Branches are counted from the lowest at each wavevector.", "The phonons' mesh has 315 wavevectors, and a listed mode's share of the heat is that of all its equivalent wavevectors together. The modes nearest Γ also stand for the longer waves that the mesh misses, so their shares, and those of the lowest frequencies, depend on the mesh. The four-phonon rates are sampled at random, so the lifetime and share of a mode that is scattered mostly that way can be far off.", "Tunnelling between branches is in the conductivity, and is left out of the shares of the heat and of the medians.", "The grains' walls are taken to scatter every phonon. The values by axis within one grain have the bulk crystal's tunnelling.", "Wavevectors q are in the reciprocal axes of the conventional cell.", "The remaining notes are on the crystal's structure and ground state.", "The gap in r²SCAN is typically 20 to 30% too narrow, by our tests."], "caution": "Some of these results are doubtful; see the notes after them.", "structure": {"cell": {"a": 5.311, "b": 7.357, "c": 7.595, "alpha": 102.57, "beta": 92.5, "gamma": 94.11}, "sites": [["Ba", "2i", 0.2018, 0.2765, 0.4317], ["Zn", "2i", 0.2007, 0.1119, 0.8946], ["P", "2i", 0.2972, 0.7689, 0.2855], ["P", "2i", 0.2949, 0.6887, 0.8998], ["O", "2i", 0.0677, 0.8857, 0.2974], ["O", "2i", 0.1112, 0.8447, 0.9061], ["O", "2i", 0.2153, 0.5218, 0.7534], ["O", "2i", 0.2702, 0.6275, 0.0901], ["O", "2i", 0.2951, 0.6521, 0.426], ["O", "2i", 0.4315, 0.2311, 0.1031], ["O", "2i", 0.4559, 0.1087, 0.7033]], "relaxed_in": "r²SCAN", "starting_structure": "a measured one from the Crystallography Open Database"}, "values": {"conductivity_W_per_m_K": 1.0, "conductivity_by_axis_W_per_m_K": {"a": 1.3, "b": 0.74, "c": 1.1}, "isotopically_pure_conductivity_W_per_m_K": 1.0, "conductivity_in_100_nm_grains_W_per_m_K": 0.98, "conductivity_by_axis_within_one_100_nm_grain_W_per_m_K": {"a": 1.2, "b": 0.69, "c": 0.99}, "frequency_below_which_heat_is_carried_in_100_nm_grains_cm-1": {"50%": 56, "90%": 928}, "percent_of_heat_by_the_lowest_three_branches_in_100_nm_grains": 58, "lattice_thermal_diffusivity_mm2_per_s": 0.38, "isochoric_heat_capacity_MJ_per_m3_K": 2.75, "heat_carriers": {"median_free_path_nm": 4.1, "median_speed_km_per_s": 2.4, "median_lifetime_ps": 1.7, "percent_of_heat_capacity_that_carries_half_the_heat": 0.77}, "frequency_below_which_heat_is_carried_cm-1": {"50%": 51, "90%": 611}, "percent_of_heat_by_frequency_cm-1": {"0 to 200": 83, "200 to 400": 5, "400 to 600": 3, "600 to 800": 0, "800 to 1000": 1, "1000 to 1200": 7, "over 1200": 1}, "percent_of_heat_by_branch": {"1": 19, "2": 26, "3": 17, "4": 4, "5": 3, "6": 2, "7 to 66": 30}, "modes_that_carry_the_most_heat": [{"branch": 3, "at": "q = (0, 0, 1/5)", "equivalent_wavevectors": 2, "frequency_cm-1": 50, "speed_km_per_s": 5.1, "lifetime_ps": 4.2, "percent_of_heat": 3.6}, {"branch": 2, "at": "q = (0, 1/7, 0)", "equivalent_wavevectors": 2, "frequency_cm-1": 18, "speed_km_per_s": 2.9, "lifetime_ps": 15, "percent_of_heat": 2.8}, {"branch": 2, "at": "q = (1/9, 0, 0)", "equivalent_wavevectors": 2, "frequency_cm-1": 18, "speed_km_per_s": 2.7, "lifetime_ps": 14, "percent_of_heat": 2.5}, {"branch": 2, "at": "q = (0, 0, 1/5)", "equivalent_wavevectors": 2, "frequency_cm-1": 26, "speed_km_per_s": 2.9, "lifetime_ps": 9.2, "percent_of_heat": 2.5}, {"branch": 1, "at": "q = (0, 1/7, 0)", "equivalent_wavevectors": 2, "frequency_cm-1": 15, "speed_km_per_s": 2.2, "lifetime_ps": 21, "percent_of_heat": 2.4}, {"branch": 3, "at": "q = (0, 1/7, 0)", "equivalent_wavevectors": 2, "frequency_cm-1": 28, "speed_km_per_s": 4.1, "lifetime_ps": 5.8, "percent_of_heat": 2.2}, {"branch": 3, "at": "q = (1/9, −1/7, 0)", "equivalent_wavevectors": 2, "frequency_cm-1": 47, "speed_km_per_s": 5.0, "lifetime_ps": 3.4, "percent_of_heat": 1.9}, {"branch": 3, "at": "q = (1/9, 0, 0)", "equivalent_wavevectors": 2, "frequency_cm-1": 42, "speed_km_per_s": 5.4, "lifetime_ps": 2.4, "percent_of_heat": 1.8}], "heat_capacity_weighted_anharmonic_linewidth_percent_of_frequency": 6.5, "cubic_forces_at_classical_thermal_displacements_percent_of_harmonic": 19, "four_phonon_percent_of_heat_carrying_phonons_scattering": 27, "tunnelling_percent_of_conductivity": 40}, "ground_state": {"method": "r²SCAN", "program": "dft", "energy_above_hull_meV_per_atom": 0, "magnetic_order": "none"}, "notes_on_the_results": {"notes": ["The conductivity would be 29% higher without four-phonon scattering, and unchanged in the relaxation-time approximation.", "Our own correction for the longest sound waves, which phono3py's mesh samples poorly, gives 9% of the conductivity.", "Tunnelling isn't calculated again for the mean values without four-phonon scattering, with one isotope of each element and in grains, but is held at 0.42 W/(m K).", "By the fitted force constants, the lowest optical mode at Γ is 56 cm⁻¹, moving the atoms mostly along a, with 43% of its kinetic energy on Ba, 25% on Zn and 23% on O; and the lowest mode of the waves that double the cell, at q = (0, 1/2, 0), is 36 cm⁻¹, moving the atoms mostly along a, with 48% of its kinetic energy on Ba, 24% on O, 16% on Zn and 12% on P. Under 40 cm⁻¹ the fit can be off by tens of cm⁻¹, and can hide a weak instability.", "At 600 K its phonons are strongly damped. Heat then also shifts their frequencies, which is left out, and can change the value by a third or more.", "A separate calculation of its harmonic spectrum, by frozen waves, found no imaginary mode at its own wavevectors."]}, "run_times": {"this_property": ["Drawing of randomly displaced supercells: 9 s on 4 vCPUs (Intel Xeon).", "r²SCAN single point, 126 runs: from 8 s (66 atoms, 6 k-points) to 34 s (110 atoms, 2×2×2 k-mesh) on 16 vCPUs (AMD EPYC), summing to 30 min.", "r²SCAN single point, 20 runs: from 15 s to 24 s (both of those: 66 atoms, 4 k-points) on 4 vCPUs (AMD EPYC), summing to 6.8 min.", "r²SCAN DFPT permittivity and Born charges with their ground state (22 atoms, 36 k-points, further k-points of its own for the field's response): 19 s on 16 vCPUs (AMD EPYC).", "phono3py and FourPhonon, phonon Boltzmann transport with three-phonon scattering and randomly sampled four-phonon processes, after a fit of force constants to given forces (22 atoms, 315 three-phonon q-points): 12 min on 16 vCPUs (AMD EPYC).", "Together these used 12 vCPU-hours."]}}